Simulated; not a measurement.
{"formula": "Zr4ZnGeC2", "space_group": "P-6m2", "property": "orbital make-up of the electronic states", "method": {"name": "r²SCAN, with Löwdin's projections of the states", "program": "our DFT code", "known_error": "In our tests on 61 crystals, our DFT code and VASP agreed within 0.05 eV on a centre and 1 point on a share nine times in ten, but another choice of orbitals often changes a share by 10 to 60% of itself, and typically moves a centre by 0.1 eV, or by 0.3 for an early metal's d and 0.7 for a metal's p."}, "notes": ["Our DFT code projects the states on free atoms' orbitals, made orthogonal by Löwdin's method, and our own script averages over energy, so counts and shares are approximate.", "A shell's centre is the mean energy of the middle 80% of its filled states, over all its element's atoms, and its marks are the means around their 10% and 90% points. Its count includes its share of the bonds, so a formally empty shell has one too.", "In our tests against measurement (in arXiv:1505.05245 and arXiv:2007.11150), r²SCAN put the d states of Zn and Cd 1.6 to 3.2 eV too high.", "Energies are from the Fermi level, and states are counted down to −17 eV. A shell may have gaps between its marks, so its centre is a mean and needn't be a level. Weight in a distant band can pull a mark far out, and the centre too.", "Densities of states are of both spins, and are converged to about 5%, except beside narrow peaks and in dips. Those at the Fermi level are averaged over about 0.1 eV, so beside a steep edge they take in its tail.", "The rest of the states lies in shells that aren't named, such as most elements' outer s, or in no orbital, as between the atoms. Most metals' empty p shells aren't projected on, so their neighbours' counts and shares take in part of that weight."], "structure": {"cell": {"a": 3.332, "c": 14}, "sites": [["Zr", "2g", 0, 0, 0.3453], ["Zr", "2h", "1/3", "2/3", 0.1638], ["Zn", "1a", 0, 0, 0], ["Ge", "1d", "1/3", "2/3", 0.5], ["C", "2i", "2/3", "1/3", 0.2543]], "relaxed_in": "r²SCAN", "starting_structure": "a calculated one from the Open Quantum Materials Database"}, "values": {"filled_shells": {"Zr 4d": {"electrons_per_atom": 3.0, "centre_eV": -2.46, "lower_mark_eV": null, "upper_mark_eV": -0.4}, "Zn 3d": {"electrons_per_atom": 9.9, "centre_eV": -6.78, "lower_mark_eV": -6.9, "upper_mark_eV": -6.7}, "Ge 4s": {"electrons_per_atom": 1.5, "centre_eV": -8.53, "lower_mark_eV": -10.0, "upper_mark_eV": -5.3}, "Ge 4p": {"electrons_per_atom": 2.8, "centre_eV": -2.62, "lower_mark_eV": -5.5, "upper_mark_eV": -1.2}, "C 2p": {"electrons_per_atom": 3.3, "centre_eV": -3.17, "lower_mark_eV": -4.4, "upper_mark_eV": -2.2}}, "states_at_the_fermi_level_per_eV_per_atom": 0.5, "mean_states_per_eV_per_atom_in_ranges_from_the_fermi_level": {"−1.5 to 0 eV": 0.49, "−0.3 to 0 eV": 0.56, "0 to 0.3 eV": 0.38, "0 to 1.5 eV": 0.43}, "shares_at_the_fermi_level_percent": {"Zr 4d": 74, "C 2p": 5, "Ge 4p": 3, "the rest": 17}, "states_at_the_fermi_level_per_eV_per_atom_of_its_element": {"Zr 4d": 0.75, "Zn 3d": 0.016, "Ge 4s": 0.007, "Ge 4p": 0.13, "C 2p": 0.1}}, "ground_state": {"method": "r²SCAN", "program": "our DFT code", "energy_above_hull_meV_per_atom": 123, "magnetic_order": "none"}, "notes_on_the_results": {"notes": ["Part of Zr 4d lies far down, among the s bands, which pull its lower mark down to −7.3 eV, so that isn't given as a value.", "Within 1.5 eV of the Fermi level the density of states, per eV and atom and averaged over about 0.1 eV, is highest (0.71) at −0.60 eV. It stays above half of that from −1.08 to +0.68 eV. Within 1.5 eV of the Fermi level it is lowest (0.30) at +0.80 eV."]}, "run_times": {"this_property": ["Our DFT code, r²SCAN single point with density of states (8 atoms, 432 k-points, 2,645-point k-mesh for the density of states): 97 s on 4 vCPUs (Intel Xeon)."]}}